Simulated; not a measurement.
{"material": "amorphous SiO₂/largely crystalline HfO₂ with an oxide layer of 50% Be and 50% Tm", "family": "dipole layers between amorphous silica and largely crystalline hafnia", "design": {"dopant": "Be", "codopant": "Tm", "share": 50}, "added_cations_1e14_per_cm2": {"Be": 3.63, "Tm": 3.63}, "method": "Learned potentials made this structure. NEP89 quenched the two films, and PET-MAD relaxed them, and then, with every mass set to 25 u, melted the middle of the stack at 5000 K, held it at 3200 K for 4.5 ps, cooled it to 1400 K in 9 ps and then to 100 K, and relaxed it. r²SCAN in our DFT code at 500 eV (PAW, Γ point, dipole correction) then relaxed it for up to 12 steps, towards 0.12 eV/Å. Atoms tagged 0 stayed where the potentials put them, and those tagged 2 moved as one body. The undoped stacks' and crystalline oxides' values were calculated beforehand in our DFT code, with the same PAW files. A threshold shift is the vacuum step of a blank, which is the same stack with a layer of HfO₂, less this stack's. The learned potential is poor for open 4f shells, so it melted Lu in place of Tm, and only the DFT relaxation tells the two apart. There Tm is trivalent, with its 4f electrons held in the core, so their levels are left out of the gap.", "check_against_measurements": "This method missed its check: for six elements, differences between mean shifts were 0.32 V off, where 0.25 was allowed and predicting no change gives 0.44. That supports a large change's direction, and not its size. The other quantities are unchecked. No measured shift was compared for Be. No measured shift was compared for Tm.", "limits": "There is no silicon channel, gate metal or fixed charge, and the layer was put at the interface by hand. The potentials have no explicit long-range electrostatics. PET-MAD's energies favour large dipoles more than r²SCAN's do, so it probably exaggerates differences between layers. The slab's free faces can set its gap. The melt's height is fixed by an assumed volume for each oxide, which the added thickness mostly repeats.", "note": "This is one small glass. Its step scatters from glass to glass by 0.6 to 1.2 V, depending on the layer, so only the mean of many is a prediction. A state's shares are as our DFT code divides it among the atoms, and another division would give other shares.", "caution": "Some of these results are doubtful; see the notes after them.", "zero_of_the_shifts": "The blank only adds HfO₂ to HfO₂, which should shift nothing, yet its vacuum step lies 0.26 ± 0.05 V from that of the stack with no layer, for an unknown cause. So the zero of these shifts is unsure by about that much, and those from the blank were mostly more negative than the measured ones. This layer's mean shift is negative from the blank and positive from the stack with no layer, so the calculation doesn't show which way it moves a threshold.", "threshold_shift_of_all_cells_V": {"mean": -0.06, "standard_error": 0.083, "cells": 127, "mean_from_the_stack_with_no_layer": 0.203}, "r2SCAN": {"vacuum_step_hafnia_less_silica_eV": -0.598, "slab_gap_eV": 4.566, "highest_filled_state_shares": {"Si": 0.0, "O": 0.96, "Hf": 0.04, "Be": 0.0, "Tm": 0.0}, "lowest_empty_state_shares": {"Si": 0.0, "O": 0.4, "Hf": 0.59, "Be": 0.0, "Tm": 0.0}, "threshold_shift_V": -1.494, "largest_force_left_eV_per_angstrom": 0.256, "dopants": {"Be": {"effective_coordination_number": 2.94, "oxygen_bond_angstrom": 1.53, "share_of_its_oxygens_on_Si": 0.64, "share_of_its_oxygens_on_Hf": 0.36}, "Tm": {"effective_coordination_number": 5.85, "oxygen_bond_angstrom": 2.255, "share_of_its_oxygens_on_Si": 0.41, "share_of_its_oxygens_on_Hf": 0.64}}, "Si_O_Si_bridges": 41, "oxygens_on_one_Si": 13, "O_O_bonds": 0}, "structure_from_the_learned_potentials": {"cell_angstrom": [10.5, 10.5, 28.0], "elements": "Si O Si Si Si O O O O Si O O Si O O O O O Si O O Si O O Si Si O Si O Si O O O O Si O O Si O Si O O O Si Si O Si Si Si O Si O O O Si O O O O O O O O Si O O O O O Si O O O Hf Hf Hf Hf Hf Hf O Hf O Hf O O O O O Hf Hf O O O O Hf O O O Hf O O O O O Hf O O O O Hf Hf Hf Hf O O O O O O O O Hf O Hf O O O Hf O O O O Hf O O O O Hf O Hf O O Hf O O O Be Tm Tm Be O Tm Be O Be O Tm O O O O O", "tags": "111101100011101111100011001001100010010001111001001111000110010000110111121221211111212122211222211112121211212212112211112112211122112222221222111111111111111111", "positions_angstrom": [[6.629, 8.422, 11.807], [7.156, 9.684, 12.655], [1.688, 9.152, 13.587], [2.203, 7.066, 9.434], [8.864, 7.868, 6.359], [6.907, 1.911, 12.93], [1.253, 5.796, 9.911], [5.533, 2.681, 6.696], [7.373, 4.471, 6.056], [2.384, 2.802, 8.912], [7.286, 7.111, 12.411], [9.469, 4.299, 10.31], [3.35, 6.397, 13.943], [10.433, 10.126, 8.587], [3.808, 9.793, 9.96], [9.164, 1.54, 9.803], [9.559, 7.11, 10.08], [3.357, 1.817, 9.7], [8.085, 7.4, 9.419], [9.747, 3.645, 5.407], [7.304, 3.575, 8.5], [9.928, 2.061, 5.787], [2.244, 7.617, 13.904], [7.121, 1.106, 17.281], [4.35, 5.27, 8.816], [6.373, 3.944, 7.207], [2.45, 7.814, 10.821], [0.784, 9.171, 7.575], [3.167, 4.187, 8.697], [9.816, 5.652, 13.839], [10.37, 2.168, 12.186], [6.188, 0.344, 5.677], [8.029, 0.079, 7.523], [1.421, 7.861, 8.26], [10.205, 2.487, 10.656], [2.064, 2.247, 7.448], [4.922, 0.519, 8.03], [4.784, 4.605, 11.909], [10.311, 8.581, 6.438], [8.949, 4.845, 6.189], [3.718, 6.763, 8.896], [10.372, 5.899, 12.289], [5.673, 9.524, 15.431], [8.427, 4.605, 8.998], [4.493, 0.692, 9.579], [1.906, 10.106, 6.892], [2.13, 1.106, 6.315], [5.463, 1.651, 12.21], [5.07, 1.144, 6.53], [5.334, 5.141, 7.548], [3.546, 8.919, 11.279], [2.651, 9.681, 12.382], [5.633, 1.08, 10.662], [7.524, 5.87, 9.428], [7.746, 10.481, 5.917], [3.649, 1.097, 5.732], [9.071, 6.394, 5.684], [4.989, 4.966, 10.317], [3.651, 5.644, 12.517], [9.815, 1.931, 7.416], [0.899, 1.515, 5.316], [6.065, 4.752, 12.886], [9.45, 4.824, 7.746], [9.256, 0.728, 8.355], [8.181, 7.773, 7.844], [7.981, 8.925, 5.477], [2.712, 5.132, 14.836], [4.5, 3.002, 12.078], [8.751, 1.072, 5.2], [10.351, 5.846, 10.714], [7.186, 8.457, 10.225], [1.026, 2.853, 9.803], [1.933, 6.387, 19.188], [7.111, 9.214, 22.371], [5.202, 7.846, 16.536], [8.861, 6.63, 21.272], [5.358, 1.378, 21.269], [3.718, 5.007, 18.767], [5.359, 6.627, 21.273], [8.297, 5.066, 13.795], [7.081, 5.258, 18.552], [6.904, 6.755, 16.997], [8.848, 2.383, 17.398], [3.626, 1.153, 17.139], [1.858, 0.008, 22.74], [1.907, 3.884, 18.811], [0.114, 5.221, 20.793], [3.669, 3.746, 16.953], [0.11, 9.216, 22.372], [1.859, 6.628, 21.276], [0.106, 10.47, 20.788], [1.903, 9.1, 19.005], [0.345, 8.861, 17.034], [3.607, 10.465, 20.785], [0.11, 3.964, 22.374], [7.11, 2.491, 20.982], [1.857, 2.814, 22.797], [5.336, 6.335, 19.185], [7.098, 0.112, 14.398], [0.089, 9.313, 13.371], [8.839, 6.377, 19.029], [8.861, 8.065, 22.799], [5.489, 9.124, 18.292], [5.359, 0.006, 22.742], [7.098, 10.261, 18.738], [0.11, 7.746, 20.982], [1.75, 2.543, 15.216], [7.146, 3.704, 16.777], [8.857, 0.007, 22.746], [3.629, 10.216, 18.62], [8.861, 1.378, 21.271], [3.61, 9.214, 22.37], [0.101, 10.224, 18.557], [1.859, 8.068, 22.8], [1.843, 1.116, 19.029], [1.907, 10.33, 14.694], [7.111, 10.464, 20.786], [3.609, 7.74, 20.984], [5.292, 1.102, 19.127], [5.55, 1.98, 15.344], [3.393, 8.902, 16.896], [5.443, 2.386, 17.365], [0.109, 2.498, 20.979], [1.787, 2.437, 17.371], [8.711, 3.88, 18.794], [7.11, 7.741, 20.982], [8.856, 5.256, 22.743], [1.85, 7.648, 17.585], [0.101, 1.087, 17.032], [8.712, 9.171, 18.389], [5.36, 2.814, 22.796], [3.606, 5.213, 20.79], [0.039, 4.977, 18.654], [5.464, 3.87, 18.772], [7.107, 5.215, 20.788], [3.608, 2.491, 20.982], [5.357, 5.256, 22.746], [3.608, 3.963, 22.373], [8.861, 2.815, 22.799], [1.857, 1.38, 21.268], [0.297, 6.299, 17.172], [5.36, 8.065, 22.796], [7.11, 3.962, 22.371], [1.859, 5.257, 22.753], [8.945, 1.146, 19.111], [8.619, 1.786, 15.046], [3.45, 5.04, 16.167], [7.121, 3.34, 14.523], [9.053, 7.629, 16.869], [9.51, 8.57, 14.198], [0.195, 4.46, 14.405], [0.162, 1.344, 14.303], [7.175, 5.776, 12.996], [0.05, 3.556, 17.148], [1.558, 4.022, 14.78], [4.637, 6.886, 14.784], [3.943, 0.404, 15.087], [9.716, 7.072, 14.625], [4.805, 0.565, 13.189], [4.979, 8.35, 11.782], [3.575, 6.285, 17.104], [8.494, 9.331, 15.089]]}, "structure_after_r2SCAN": {"cell_angstrom": [10.5, 10.5, 28.0], "elements": "Si O Si Si Si O O O O Si O O Si O O O O O Si O O Si O O Si Si O Si O Si O O O O Si O O Si O Si O O O Si Si O Si Si Si O Si O O O Si O O O O O O O O Si O O O O O Si O O O Hf Hf Hf Hf Hf Hf O Hf O Hf O O O O O Hf Hf O O O O Hf O O O Hf O O O O O Hf O O O O Hf Hf Hf Hf O O O O O O O O Hf O Hf O O O Hf O O O O Hf O O O O Hf O Hf O O Hf O O O Be Tm Tm Be O Tm Be O Be O Tm O O O O O", "tags": "111101100011101111100011001001100010010001111001001111000110010000110111121221211111212122211222211112121211212212112211112112211122112222221222111111111111111111", "positions_angstrom": [[6.75, 8.474, 11.726], [7.159, 9.811, 12.48], [1.702, 8.952, 13.51], [2.228, 7.11, 9.441], [8.864, 7.868, 6.359], [6.994, 2.02, 12.733], [1.32, 5.82, 9.904], [5.533, 2.681, 6.696], [7.373, 4.471, 6.056], [2.384, 2.802, 8.912], [7.515, 7.237, 12.373], [9.494, 4.319, 10.287], [3.323, 6.296, 13.726], [10.433, 10.126, 8.587], [3.974, 9.876, 10.097], [9.144, 1.545, 9.784], [9.622, 7.115, 9.997], [3.329, 1.798, 9.704], [8.131, 7.398, 9.4], [9.747, 3.645, 5.407], [7.304, 3.575, 8.5], [9.928, 2.061, 5.787], [2.102, 7.384, 13.865], [7.157, 0.987, 16.876], [4.35, 5.27, 8.816], [6.373, 3.944, 7.207], [2.481, 7.955, 10.777], [0.784, 9.171, 7.575], [3.167, 4.187, 8.697], [9.878, 5.748, 13.737], [10.349, 2.116, 12.16], [6.188, 0.344, 5.677], [8.029, 0.079, 7.523], [1.421, 7.861, 8.26], [10.21, 2.453, 10.642], [2.064, 2.247, 7.448], [4.922, 0.519, 8.03], [4.842, 4.689, 11.793], [10.311, 8.581, 6.438], [8.949, 4.845, 6.189], [3.718, 6.763, 8.896], [10.441, 5.953, 12.204], [5.778, 9.472, 15.114], [8.429, 4.606, 9.0], [4.546, 0.765, 9.567], [1.906, 10.106, 6.892], [2.13, 1.106, 6.315], [5.558, 1.776, 12.014], [5.07, 1.144, 6.53], [5.334, 5.141, 7.548], [3.725, 8.872, 11.308], [3.021, 9.45, 12.654], [5.768, 1.326, 10.448], [7.549, 5.878, 9.448], [7.746, 10.481, 5.917], [3.649, 1.097, 5.732], [9.071, 6.394, 5.684], [5.112, 4.97, 10.218], [3.627, 5.69, 12.241], [9.815, 1.931, 7.416], [0.899, 1.515, 5.316], [6.108, 4.926, 12.764], [9.45, 4.824, 7.746], [9.256, 0.728, 8.355], [8.181, 7.773, 7.844], [7.981, 8.925, 5.477], [2.854, 4.905, 14.494], [4.576, 3.103, 12.001], [8.751, 1.072, 5.2], [10.391, 5.851, 10.644], [7.271, 8.509, 10.151], [1.018, 2.853, 9.786], [1.996, 6.309, 18.819], [7.157, 9.143, 21.992], [5.278, 7.784, 16.193], [8.907, 6.559, 20.894], [5.404, 1.307, 20.891], [3.759, 4.912, 18.413], [5.405, 6.557, 20.895], [8.37, 5.13, 13.667], [7.091, 5.151, 18.199], [6.96, 6.666, 16.626], [8.868, 2.32, 17.049], [3.671, 1.017, 16.757], [1.904, -0.062, 22.362], [1.967, 3.791, 18.446], [0.16, 5.15, 20.414], [3.731, 3.595, 16.621], [0.156, 9.146, 21.993], [1.905, 6.557, 20.898], [0.152, 10.4, 20.409], [1.967, 9.008, 18.636], [0.369, 8.742, 16.734], [3.654, 10.395, 20.407], [0.156, 3.894, 21.995], [7.157, 2.42, 20.603], [1.903, 2.744, 22.419], [5.369, 6.265, 18.794], [7.122, 0.297, 14.219], [0.22, 9.152, 12.938], [8.882, 6.304, 18.649], [8.907, 7.995, 22.42], [5.544, 9.044, 17.944], [5.405, -0.064, 22.364], [7.146, 10.187, 18.378], [0.157, 7.676, 20.603], [1.723, 2.418, 14.892], [7.089, 3.677, 16.52], [8.904, -0.064, 22.368], [3.677, 10.105, 18.251], [8.907, 1.308, 20.893], [3.656, 9.144, 21.992], [0.144, 10.136, 18.197], [1.905, 7.997, 22.422], [1.871, 1.021, 18.642], [1.801, 10.097, 14.658], [7.158, 10.394, 20.408], [3.655, 7.67, 20.606], [5.342, 1.014, 18.754], [5.622, 1.876, 15.025], [3.467, 8.788, 16.538], [5.448, 2.28, 17.046], [0.155, 2.428, 20.6], [1.834, 2.334, 17.007], [8.74, 3.82, 18.441], [7.157, 7.67, 20.604], [8.903, 5.186, 22.365], [1.908, 7.549, 17.214], [0.099, 0.969, 16.637], [8.749, 9.096, 18.06], [5.406, 2.744, 22.417], [3.652, 5.143, 20.412], [0.101, 4.863, 18.307], [5.475, 3.762, 18.479], [7.153, 5.144, 20.409], [3.655, 2.421, 20.604], [5.404, 5.185, 22.367], [3.654, 3.892, 21.995], [8.907, 2.745, 22.421], [1.903, 1.309, 20.889], [0.367, 6.176, 16.837], [5.406, 7.995, 22.418], [7.156, 3.892, 21.993], [1.905, 5.187, 22.374], [8.974, 1.068, 18.74], [8.618, 1.987, 14.895], [3.512, 4.878, 15.844], [7.131, 3.463, 14.323], [9.115, 7.454, 16.694], [9.566, 8.668, 13.862], [0.3, 4.639, 14.353], [0.035, 1.019, 14.269], [7.273, 5.892, 12.894], [0.094, 3.427, 16.857], [1.573, 3.901, 14.463], [4.628, 6.887, 14.455], [3.919, 0.228, 14.693], [9.649, 7.208, 14.446], [4.859, 0.624, 12.86], [5.131, 8.179, 11.669], [3.616, 6.146, 16.727], [8.841, 9.816, 14.6]]}, "notes_on_the_results": {"known_limit": "Where our DFT code holds a lanthanide's 4f shell in the core, it uses pslibrary's PAW files with an added f projector. That projector was set by agreement with VASP, so a repeat in VASP isn't wholly independent. "}, "run_times": ["melt and quench of 2 cells with the learned potential PET-MAD, 64 runs (162 atoms): 2,083 to 5,245 s each on 4 vCPUs (AMD EPYC, Intel Xeon).", "r²SCAN relaxation in our DFT code, 128 runs (162 atoms): 116 to 1,040 s each on 16 vCPUs (AMD EPYC, Intel Xeon).", "HSE06 single point in our DFT code, 4 runs (162 atoms): 441 to 1,067 s each on 16 vCPUs (AMD EPYC, Intel Xeon)."]}